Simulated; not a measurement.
{"formula": "MgZrRh4Zn2", "space_group": "P4/mmm", "property": "electric field gradients and quadrupole couplings", "method": {"name": "r²SCAN", "program": "dft", "known_error": "In our tests on 74 crystals, 83 quadrupole couplings of various elements lay typically 10% from the measured ones, and within 25% four times in five, though small ones can be far off."}, "notes": ["The gradients are for atoms at rest. Vzz is the tensor's principal value of largest size. A coupling is the size of eQVzz/h, for the isotope's tabulated quadrupole moment Q (Stone, IAEA, INDC(NDS)-0833, 2021). A site's number counts its element's sites in the structure's order."], "caution": "Some of these results are doubtful; see the notes after them.", "structure": {"cell": {"a": 4.354, "c": 6.166}, "sites": [["Mg", "1a", 0, 0, 0], ["Zr", "1d", 0.5, 0.5, 0.5], ["Rh", "4i", 0, 0.5, 0.2443], ["Zn", "1b", 0, 0, 0.5], ["Zn", "1c", 0.5, 0.5, 0]], "relaxed_in": "r²SCAN", "starting_structure": "a calculated one from the Open Quantum Materials Database"}, "values": {"sites": {"Mg": {"Vzz_1e21_V_per_m2": 0.07, "asymmetry": 0.0, "isotope": "25Mg", "quadrupole_coupling_size_MHz": 0.348, "highest_NQR_line_MHz": 0.104}, "Zr": {"Vzz_1e21_V_per_m2": 0.04, "asymmetry": 0.0, "isotope": "91Zr", "quadrupole_coupling_size_MHz": 0.189, "highest_NQR_line_MHz": 0.057}, "Rh": {"Vzz_1e21_V_per_m2": -2.55, "asymmetry": 0.67}, "Zn1": {"Vzz_1e21_V_per_m2": -0.3, "asymmetry": 0.0, "Vzz_axis": "along c", "isotope": "67Zn", "quadrupole_coupling_size_MHz": 0.896, "highest_NQR_line_MHz": 0.269}, "Zn2": {"Vzz_1e21_V_per_m2": 0.42, "asymmetry": 0.0, "Vzz_axis": "along c", "isotope": "67Zn", "quadrupole_coupling_size_MHz": 1.24, "highest_NQR_line_MHz": 0.372}}}, "ground_state": {"method": "r²SCAN", "program": "dft", "energy_above_hull_meV_per_atom": 0, "magnetic_order": "none"}, "notes_on_the_results": {"notes": ["At Zn1, a coarser mesh of k-points changes the gradient by 6%.", "At Mg, Zr and Rh, a coarser mesh of k-points may change the gradient by up to a quarter, or by 0.04 × 10²¹ V/m² where it is small."]}, "run_times": {"this_property": ["r²SCAN single point with electric field gradients (8 atoms, 3,380 k-points): 15 s on 16 vCPUs (AMD EPYC).", "r²SCAN single point with electric field gradients (8 atoms, 1,694 k-points): 28 s on 4 vCPUs (AMD EPYC).", "Together these used 5.9 vCPU-minutes."]}}